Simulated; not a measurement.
{"material": "Yb on InP(110)", "family": "semiconductors under one contact", "design": {"semiconductor": "InP", "face": "(110)", "contact": "Yb"}, "name": "Yb on InP(110)", "semiconductor": "InP", "semiconductor_face": "(110)", "contact": "Yb", "contact_structure": "fcc", "contact_space_group": "Fm-3m", "spin": "none, so any magnetic order is left out", "terminating_element": null, "segregated_element": null, "method": "Periodic cells of alternating semiconductor and contact, each with two interfaces and its own orientation of the contact, which takes the strain. The learned potential PET-MAD chose each cell's endings and arrangement. Our DFT code then relaxed all but the semiconductor's middle in r²SCAN (PAW, 480 eV). A barrier joins r²SCAN's Fermi level to the bulk's HSE06 band edges through the electrostatic potential in that middle, with spin–orbit coupling in the valence edge. It and the interface energy are means of the cell's two interfaces. The interface energy is against the bulk semiconductor and the strained contact, whose strain energy is r²SCAN's, at the chemical potentials given, which are in the middle of any range that is left free, and against the pure element for any added atoms. What any stress in that crystal adds to their difference is taken out. The comparison with measurements doesn't test that strain energy. The interface energy with no reservoir has each cell at the potentials that favour it least, of those that the two crystals allow. A relaxation has settled once its forces are under 0.12 eV/Å and the next step promises under 0.03 eV, or once they are under 0.35 eV/Å and two steps have gained under 0.03 eV.", "check_against_measurements": {"summary": "The calculated electron barriers were compared with 84 published values, for cleanly laid metals and a few silicides on 16 semiconductors, and their difference between two semiconductors under one contact was 0.42 eV off (root mean square), or 0.38 eV without two partly finished cases. Diamond, SiC, GaN and ZnO were then set aside, as their barriers had been 0.6 to 1.2 eV off in separate checks of changing the contact, and on the other eleven it was 0.30 eV off, against 0.58 eV for predicting none, with barriers that were 0.16 eV too low on average, and nearly 0.4 eV on ZnS, ZnTe and CdTe. The difference between two contacts on one III–V crystal was worse than predicting none, and so was that between two nitrides or other such compounds on Si or Ge. On Ge, counting a later comparison, six of the seven contacts that were calculated under 0.35 eV measure 0.49 to 0.60. The ordered alloys, InAs, GaSb, AlSb, AlP, BP, BAs, BeTe, CdSe, the polar faces of CdS, compound contacts on any of these but Si and Ge, hole barriers, interface energies and the effect of changing the face are unchecked.", "properties": {"electron barrier": {"bar": "missed, with an error in a change of 0.42 eV, against a bar of 0.40 and 1.50 for predicting no change, once two partly finished cases are counted", "least_change_taken_as_resolved": "0.45 eV"}}, "failed": {"a barrier's change between two contacts on one III–V crystal": "an error in a change of 0.22 eV, against a bar of 0.40 and 0.17 for predicting no change", "a barrier's change between two nitrides or other such compounds on Si or Ge": "an error in a change of 0.36 eV, against a bar of 0.40 and 0.26 for predicting no change"}}, "notes": ["every interface is clean and at 0 K; the search lets the outer 3 to 4 Å of each crystal mix, which for a reactive metal can take up most or all of the contact, as that may be only 11 Å thick", "the search is short and can miss the lowest arrangement, and the barriers have no image lowering or band bending", "the k-mesh is shifted to leave out the zone's centre, so states at a band's very edge aren't sampled; a negative barrier means that the Fermi level lies in the band, and its size is rough", "VASP supplied the band edges' small steps from the k-mesh to the true extrema, and the spin–orbit shift"], "caution": "Some of these results are doubtful; see the notes after them.", "electron_barrier_eV": 0.05, "hole_barrier_eV": 1.29, "hse06_band_gap_eV": 1.34, "interface_energy_J_per_m2": -2.92, "interface_energy_with_no_reservoir_J_per_m2": -2.67, "values_are": "means over the cells", "cells_without_a_result": 0, "barrier_standard_error_eV": 0.14, "barrier_standard_error_is": "from the 0.14 eV by which such a contact's cells usually scatter", "chemical_potentials_against_the_elements_eV": {"In": -0.38, "P": -0.38, "Yb": 0.0}, "cells": [{"contact_face": "(110)", "contact_strains_percent": [-1.7, -1.7], "area_angstrom2": 73.9, "formula": "In36P42Yb27", "electron_barrier_eV": 0.05, "hole_barrier_eV": 1.29, "interface_energy_J_per_m2": -2.92, "rough_electron_barriers_at_the_semiconductors_upper_and_lower_faces_from_the_field_in_its_middle_eV": [-0.08, 0.18], "depth_of_the_deepest_atom_whose_bonding_differs_from_the_bulks_angstrom": 4.1, "k_mesh": [4, 4, 1], "largest_force_eV_per_angstrom": 0.077, "relaxation_settled": true, "thickest_mixed_layer_angstrom": 6.2, "contact_atoms": 27, "contact_atoms_over_3.6_angstrom_from_the_semiconductors": 0, "structure_from_the_learned_potential": {"lattice_angstrom": [[4.174, 5.904, 0.0], [-8.349, 5.904, 0.0], [3.717, 3.362, 39.926]], "species": ["P", "In", "P", "Yb", "P", "Yb", "In", "Yb", "Yb", "P", "In", "Yb", "P", "Yb", "Yb", "P", "In", "P", "In", "P", "In", "P", "P", "In", "In", "In", "P", "In", "In", "P", "P", "In", "In", "In", "P", "P", "P", "In", "In", "In", "P", "P", "P", "In", "In", "In", "P", "P", "P", "In", "In", "In", "P", "P", "P", "In", "In", "In", "P", "P", "P", "In", "In", "In", "P", "P", "P", "In", "P", "In", "In", "P", "P", "In", "P", "P", "In", "In", "P", "Yb", "Yb", "Yb", "P", "P", "In", "Yb", "Yb", "P", "Yb", "Yb", "P", "Yb", "P", "Yb", "Yb", "Yb", "Yb", "Yb", "Yb", "Yb", "Yb", "Yb", "Yb", "Yb", "Yb"], "cartesian_positions_angstrom": [[-0.874, 3.869, -17.797], [-5.63, 6.073, -18.658], [-0.716, 8.22, -16.472], [-3.259, 10.128, -16.135], [3.496, 6.608, -15.34], [0.739, 5.745, -16.041], [-4.371, 5.724, -15.985], [-2.23, 3.231, -15.3], [0.601, 2.161, -12.831], [-4.959, 8.315, -14.312], [-5.737, 5.401, -13.466], [-2.154, 7.325, -14.142], [-0.299, 4.815, -13.565], [3.123, 4.925, -12.753], [-2.766, 4.46, -11.914], [-2.097, 1.672, -11.648], [-0.012, 6.188, -11.311], [-2.283, 7.448, -11.376], [-4.9, 6.68, -11.015], [-4.169, 10.541, -9.661], [-2.048, 2.815, -9.284], [-4.206, 4.467, -9.389], [0.05, 4.347, -9.464], [-6.074, 8.84, -9.437], [-2.177, 8.984, -9.34], [-4.154, 11.742, -7.404], [2.085, 7.297, -7.239], [-0.03, 5.851, -7.339], [-4.158, 5.925, -7.279], [-2.077, 7.399, -7.308], [-6.264, 7.396, -7.316], [-2.087, 8.855, -5.218], [-6.262, 8.855, -5.218], [-2.087, 2.952, -5.218], [-4.174, 4.428, -5.218], [-4.174, 10.331, -5.218], [0.0, 4.428, -5.218], [-4.174, 5.904, -3.131], [-4.174, 11.807, -3.131], [0.0, 5.904, -3.131], [-2.087, 7.38, -3.131], [-6.262, 7.38, -3.131], [2.087, 7.38, -3.131], [-2.087, 8.855, -1.044], [-6.262, 8.855, -1.044], [-2.087, 2.952, -1.044], [-4.174, 4.428, -1.044], [-4.174, 10.331, -1.044], [0.0, 4.428, -1.044], [-4.174, 5.904, 1.044], [-8.349, 5.904, 1.044], [0.0, 5.904, 1.044], [-2.087, 7.38, 1.044], [-6.262, 7.38, 1.044], [2.087, 7.38, 1.044], [-2.087, 8.855, 3.131], [-6.262, 8.855, 3.131], [-2.087, 2.952, 3.131], [-4.174, 4.428, 3.131], [-4.174, 10.331, 3.131], [0.0, 4.428, 3.131], [-4.174, 5.904, 5.218], [-8.349, 5.904, 5.218], [0.0, 5.904, 5.218], [-2.087, 7.38, 5.218], [-6.262, 7.38, 5.218], [2.087, 7.38, 5.218], [-2.241, 2.939, 7.188], [-0.059, 4.329, 7.226], [-6.163, 8.969, 7.175], [-2.108, 8.8, 7.354], [-4.256, 4.519, 7.453], [-4.111, 10.464, 7.472], [0.307, 5.705, 9.258], [-2.085, 7.246, 9.548], [-2.225, 1.64, 9.404], [-4.568, 6.215, 9.478], [-0.048, 0.386, 9.609], [-6.352, 7.895, 9.435], [-2.276, 4.341, 10.127], [-3.064, 9.641, 10.858], [0.008, 7.586, 11.732], [-0.107, 4.656, 11.851], [-4.56, 4.709, 11.771], [3.567, 6.089, 12.558], [1.725, 2.308, 12.238], [-1.912, 3.18, 13.835], [-4.358, 9.431, 13.547], [-2.972, 6.735, 13.321], [-1.604, 10.301, 14.449], [-0.292, 7.744, 14.756], [1.093, 5.228, 14.408], [-0.418, 3.622, 16.325], [-1.721, 6.283, 16.96], [-5.085, 8.124, 16.126], [-3.135, 2.881, 17.49], [-8.386, 6.643, 15.847], [0.14, 1.844, 19.685], [-4.314, 6.904, 19.856], [1.636, 4.877, 18.144], [-2.603, 10.168, 18.317], [-7.212, 5.664, 23.417], [-2.64, 3.956, 21.633], [-5.444, 10.143, 21.546], [-0.084, 6.704, 20.97]]}, "structure_relaxed_in_r2scan": {"lattice_angstrom": [[4.174, 5.904, 0.0], [-8.349, 5.904, 0.0], [4.116, 3.828, 38.592]], "species": ["P", "In", "P", "Yb", "P", "Yb", "In", "Yb", "Yb", "P", "In", "Yb", "P", "Yb", "Yb", "P", "In", "P", "In", "P", "In", "P", "P", "In", "In", "In", "P", "In", "In", "P", "P", "In", "In", "In", "P", "P", "P", "In", "In", "In", "P", "P", "P", "In", "In", "In", "P", "P", "P", "In", "In", "In", "P", "P", "P", "In", "In", "In", "P", "P", "P", "In", "In", "In", "P", "P", "P", "In", "P", "In", "In", "P", "P", "In", "P", "P", "In", "In", "P", "Yb", "Yb", "Yb", "P", "P", "In", "Yb", "Yb", "P", "Yb", "Yb", "P", "Yb", "P", "Yb", "Yb", "Yb", "Yb", "Yb", "Yb", "Yb", "Yb", "Yb", "Yb", "Yb", "Yb"], "cartesian_positions_angstrom": [[-1.21, 3.742, -17.333], [-5.75, 6.21, -17.995], [-1.061, 8.201, -15.98], [-3.588, 10.043, -15.797], [3.091, 6.316, -15.349], [0.4, 5.706, -15.965], [-4.537, 5.017, -15.584], [-2.29, 2.86, -14.864], [0.6, 2.66, -12.1], [-5.199, 8.584, -13.805], [-6.069, 5.895, -13.358], [-2.672, 7.102, -13.981], [-0.622, 4.722, -13.588], [3.358, 5.245, -12.59], [-3.032, 4.477, -11.924], [-2.179, 1.771, -11.8], [-0.01, 6.101, -11.442], [-2.217, 7.364, -11.331], [-4.886, 6.779, -10.977], [-4.092, 10.607, -9.652], [-2.048, 2.846, -9.368], [-4.133, 4.503, -9.385], [0.153, 4.295, -9.524], [-5.906, 8.849, -9.304], [-2.11, 8.999, -9.382], [-4.109, 11.769, -7.39], [2.118, 7.322, -7.294], [0.013, 5.849, -7.371], [-4.107, 5.928, -7.268], [-2.036, 7.41, -7.332], [-6.211, 7.384, -7.24], [-2.087, 8.855, -5.218], [-6.262, 8.855, -5.218], [-2.087, 2.952, -5.218], [-4.174, 4.428, -5.218], [-4.174, 10.331, -5.218], [0.0, 4.428, -5.218], [-4.174, 5.904, -3.131], [-4.174, 11.807, -3.131], [0.0, 5.904, -3.131], [-2.087, 7.38, -3.131], [-6.262, 7.38, -3.131], [2.087, 7.38, -3.131], [-2.087, 8.855, -1.044], [-6.262, 8.855, -1.044], [-2.087, 2.952, -1.044], [-4.174, 4.428, -1.044], [-4.174, 10.331, -1.044], [0.0, 4.428, -1.044], [-4.174, 5.904, 1.044], [-8.349, 5.904, 1.044], [0.0, 5.904, 1.044], [-2.087, 7.38, 1.044], [-6.262, 7.38, 1.044], [2.087, 7.38, 1.044], [-2.087, 8.855, 3.131], [-6.262, 8.855, 3.131], [-2.087, 2.952, 3.131], [-4.174, 4.428, 3.131], [-4.174, 10.331, 3.131], [0.0, 4.428, 3.131], [-4.174, 5.904, 5.218], [-8.349, 5.904, 5.218], [0.0, 5.904, 5.218], [-2.087, 7.38, 5.218], [-6.262, 7.38, 5.218], [2.087, 7.38, 5.218], [-2.103, 2.969, 7.176], [-0.035, 4.537, 7.415], [-6.256, 8.992, 7.18], [-2.091, 8.783, 7.39], [-4.208, 4.482, 7.374], [-4.122, 10.466, 7.465], [1.443, 5.001, 9.872], [-2.186, 7.307, 9.634], [-2.226, 1.768, 9.429], [-4.486, 6.081, 9.453], [-0.037, 0.546, 9.587], [-6.25, 7.826, 9.448], [-1.868, 4.492, 9.868], [-3.0, 9.74, 10.608], [-0.011, 7.591, 11.371], [-0.493, 4.838, 12.157], [-4.382, 4.51, 11.588], [3.654, 6.009, 12.544], [1.579, 2.692, 12.046], [-2.05, 3.113, 13.639], [-4.202, 9.233, 13.102], [-2.83, 6.632, 12.868], [-1.681, 10.299, 13.998], [-0.472, 7.845, 14.497], [0.895, 5.463, 14.344], [-0.492, 3.547, 16.093], [-1.76, 6.229, 16.619], [-5.207, 8.241, 15.507], [-3.311, 2.897, 16.881], [-8.443, 6.694, 15.605], [-0.181, 2.134, 18.813], [-4.872, 6.924, 19.001], [1.51, 4.861, 17.636], [-2.811, 9.99, 17.759], [-7.161, 5.916, 22.88], [-2.487, 4.331, 20.765], [-5.074, 10.718, 20.581], [0.086, 7.083, 20.276]]}}], "notes_on_the_results": {"notes": ["in cell 1 the two interfaces together are rich in the semiconductor's anions, as the search could choose among a face's endings and add atoms; a real contact with fewer to draw on could have another barrier", "in cell 1 none of the contact's atoms is clear of the semiconductor's, so the Fermi level is the reacted layer's, which needn't be a metal", "Yb's 4f shell is in the valence; the metal's lattice, and so the strain energy that the interface energy rests on, depends on how that shell is treated", "a thin film of so reactive a metal may not keep the strain whose energy is taken out of the interface energy, and that strain energy is worth under 0.01 J/m², or under 1% of the interface energy", "at electron barriers under 0.09 eV the Fermi level is inside r²SCAN's own conduction band, whose electrons may hold the barrier up", "in its cell the two crystals have mixed, so the interface isn't abrupt: the barrier there is that of the mixed layer found, and not of the contact's own crystal and face, and the interface energy includes the heat of that reaction, as far as this thin cell and short search let it go", "the search could add or remove atoms at the chemical potentials given, as if from a reservoir, and the interface energy includes what that gained; had the two crystals been their only source, with pure elements left over, the same cells would give −2.67 J/m², or less if those elements reacted in turn", "in cell 1 the thin contact has sheared, changed its structure or lost its order, as most atoms in its middle have left its crystal's sites, and the interface energy includes what that gained", "the learned potential has this contact's own cell up to 9% from r²SCAN's, so its choice of cells is less sure"]}, "run_times": ["structure search with the learned potential PET-MAD (105 atoms): 783 s on 16 vCPUs (AMD EPYC).", "r²SCAN relaxation in our DFT code (105 atoms): 1,749 s on 16 vCPUs (AMD EPYC).", "r²SCAN single point in our DFT code (105 atoms): 1,360 s on 16 vCPUs (AMD EPYC).", "r²SCAN relaxation of the bulk contact, strained and unstrained, in our DFT code (1 atoms): 15 s on 4 vCPUs (AMD EPYC)."]}